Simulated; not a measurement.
{"material": "amorphous Zr₀.₇Mg₀.₃O₁.₇ on monolayer WS₂", "family": "amorphous insulators on monolayer channels", "design": {"channel": "WS2", "host": "Zr", "guest": "Mg", "share": 0.3, "nitrogen": 0}, "what": "one cell of amorphous Zr₀.₇Mg₀.₃O₁.₇", "formula": "Mg12Zr28O68", "method": "Quenched from the melt with the learned potential PET-MAD, which also gave the vibrations, and relaxed with its cell in r²SCAN (our DFT code). The gap with vibrations is from one snapshot, so its difference from the gap at rest is noisy. A gap is at Γ. It passes over one filled level for every 20 anions, and up to as many empty ones that are spread over fewer than ten atoms. The optical permittivity is from r²SCAN in VASP.", "check_against_measurements": {"summary": "This method failed its check, against 20 barriers for holes by photoemission on MoS₂ and WS₂ of one or more layers. A change of insulator was 1.31 eV off (root mean square), where 0.5 was allowed and predicting no change gives 1.28. The values were 1.0 eV off, and the worst, one each of TiO₂ and ZnO, 2.5 eV. Three changes of channel on silica were 0.95 eV off, against 0.57. Six conduction edges by internal photoemission were from 0.4 eV too low to 1.4 eV too high. These figures are from before hydrogen was tethered to the anions in the melt. The channel's gap, which the barrier for electrons subtracts, is unchecked, as are the density, the permittivity and the bonds.", "properties": {}}, "caveats": ["By our own rule, a cell is partly crystallised if its cations' strongest Bragg peak is over half a perfect crystal's. Glassy ones have 0.15 to 0.4 of it, and some lie between.", "The hybrid's gaps of these glasses can miss those of real films by about 2 eV either way. Silica's is 9.9 eV against a measured 8.9 (Afanas'ev and Stesmans, 2000)."], "quench_ps": 14.1, "partly_crystallised": false, "density_g_cm3": 4.94, "optical_permittivity_zz": 4.255, "gap_ev": {"r2scan": 4.318, "hse06": 5.393, "dielectric_dependent_pbe0": 5.685, "dielectric_dependent_pbe0_with_vibrations": 5.64}, "cations": {"Mg": {"anions_around": 5.167, "median_bond_angstrom": 2.053}, "Zr": {"anions_around": 6.607, "median_bond_angstrom": 2.125}}, "largest_force_left_ev_angstrom": 0.033, "structure_from_learned_potential": {"lattice_angstrom": [[10.992, 0.0, 0.0], [0.0, 10.992, 0.0], [0.0, 0.0, 10.992]], "sites_fractional": [["Mg", 0.4165, 0.0387, 0.6293], ["O", 0.6363, 0.5654, 0.8762], ["O", 0.0609, 0.6052, 0.5462], ["Mg", 0.8105, 0.398, 0.6332], ["Zr", 0.9614, 0.2093, 0.1438], ["O", 0.0272, 0.2969, 0.3266], ["O", 0.6332, 0.9865, 0.6664], ["Zr", 0.3407, 0.7631, 0.1898], ["O", 0.8416, 0.3216, 0.4813], ["O", 0.7769, 0.7522, 0.6868], ["O", 0.3497, 0.1917, 0.5206], ["O", 0.2597, 0.9402, 0.5933], ["O", 0.1022, 0.3755, 0.5383], ["O", 0.7259, 0.966, 0.1893], ["Zr", 0.9122, 0.1428, 0.8171], ["Mg", 0.8873, 0.8959, 0.5572], ["Zr", 0.1778, 0.4984, 0.152], ["O", 0.6394, 0.4314, 0.6677], ["Mg", 0.216, 0.5103, 0.5975], ["Zr", 0.4525, 0.3556, 0.6178], ["O", 0.6115, 0.2288, 0.9607], ["Mg", 0.1177, 0.9265, 0.088], ["Zr", 0.9673, 0.4583, 0.9081], ["Zr", 0.694, 0.8907, 0.8039], ["O", 0.7298, 0.1363, 0.401], ["O", 0.626, 0.4833, 0.1096], ["O", 0.8601, 0.6001, 0.0451], ["Zr", 0.94, 0.6544, 0.6763], ["O", 0.0863, 0.0927, 0.7614], ["O", 0.2831, 0.3428, 0.7068], ["O", 0.2035, 0.6748, 0.0943], ["O", 0.4851, 0.7555, 0.0528], ["Zr", 0.3019, 0.4348, 0.8734], ["Zr", 0.6991, 0.3239, 0.3435], ["O", 0.4336, 0.0932, 0.0406], ["Zr", 0.6481, 0.6592, 0.0463], ["O", 0.5727, 0.2746, 0.4837], ["O", 0.5304, 0.7707, 0.7712], ["O", 0.4761, 0.3739, 0.8297], ["Zr", 0.9221, 0.7653, 0.9894], ["Mg", 0.8856, 0.907, 0.2757], ["O", 0.2808, 0.3397, 0.2088], ["Mg", 0.1327, 0.2484, 0.671], ["Zr", 0.6125, 0.8971, 0.3314], ["Zr", 0.6687, 0.3788, 0.8571], ["Zr", 0.9855, 0.4631, 0.423], ["O", 0.3667, 0.0295, 0.8073], ["Zr", 0.4325, 0.6077, 0.4447], ["O", 0.8535, 0.9688, 0.8177], ["O", 0.8535, 0.5081, 0.7597], ["Zr", 0.4656, 0.441, 0.1906], ["Zr", 0.9326, 0.1606, 0.4322], ["Mg", 0.3588, 0.7062, 0.6997], ["O", 0.7679, 0.2438, 0.7349], ["Zr", 0.4497, 0.1857, 0.8742], ["O", 0.951, 0.0738, 0.2757], ["O", 0.6022, 0.6772, 0.5073], ["O", 0.0064, 0.3888, 0.1044], ["O", 0.3514, 0.4339, 0.4736], ["O", 0.4732, 0.7753, 0.3268], ["O", 0.1034, 0.1347, 0.5006], ["O", 0.0272, 0.8872, 0.4317], ["O", 0.6885, 0.7145, 0.2229], ["O", 0.0792, 0.8623, 0.9243], ["O", 0.8391, 0.5641, 0.5232], ["O", 0.0185, 0.8277, 0.671], ["O", 0.1475, 0.4887, 0.9654], ["O", 0.3738, 0.488, 0.0409], ["O", 0.5153, 0.0281, 0.2388], ["O", 0.5228, 0.008, 0.4713], ["Zr", 0.4168, 0.8999, 0.9369], ["O", 0.2884, 0.8087, 0.8301], ["O", 0.2887, 0.6834, 0.5227], ["Zr", 0.4599, 0.1508, 0.3782], ["Zr", 0.6821, 0.1382, 0.589], ["O", 0.295, 0.2589, 0.9541], ["O", 0.007, 0.6471, 0.8554], ["O", 0.0126, 0.3163, 0.7992], ["O", 0.2814, 0.1115, 0.3096], ["O", 0.7777, 0.257, 0.1894], ["O", 0.9738, 0.8371, 0.1427], ["O", 0.5942, 0.9804, 0.9402], ["O", 0.5322, 0.267, 0.2376], ["O", 0.5826, 0.4938, 0.3516], ["O", 0.5181, 0.1875, 0.6944], ["O", 0.8141, 0.3734, 0.9619], ["Mg", 0.1341, 0.7145, 0.4175], ["Zr", 0.1845, 0.9806, 0.4331], ["O", 0.8654, 0.0743, 0.5882], ["O", 0.2961, 0.909, 0.0757], ["O", 0.4551, 0.5594, 0.6395], ["O", 0.7776, 0.8363, 0.4118], ["Zr", 0.6257, 0.6234, 0.6955], ["O", 0.892, 0.1366, 0.9941], ["Zr", 0.2847, 0.1691, 0.1239], ["Mg", 0.2072, 0.2763, 0.4166], ["Zr", 0.1467, 0.9228, 0.7573], ["Mg", 0.8157, 0.4444, 0.127], ["O", 0.2477, 0.5794, 0.7699], ["O", 0.1214, 0.1089, 0.0979], ["O", 0.0908, 0.5624, 0.3062], ["O", 0.3536, 0.5779, 0.2632], ["Mg", 0.1794, 0.6821, 0.9094], ["O", 0.2254, 0.8393, 0.3109], ["O", 0.745, 0.7899, 0.9592], ["Zr", 0.7261, 0.6297, 0.3806], ["Zr", 0.6273, 0.0932, 0.1022], ["O", 0.8186, 0.4781, 0.3044]]}, "structure_after_r2scan": {"lattice_angstrom": [[10.956, -0.209, -0.214], [-0.209, 11.152, -0.177], [-0.214, -0.177, 10.833]], "sites_fractional": [["Mg", 0.3907, 0.0473, 0.6213], ["O", 0.6465, 0.5509, 0.871], ["O", 0.0757, 0.6056, 0.5511], ["Mg", 0.8414, 0.3546, 0.6641], ["Zr", 0.9481, 0.2224, 0.1415], ["O", 0.0123, 0.3006, 0.3305], ["O", 0.6801, 0.9574, 0.6463], ["Zr", 0.3382, 0.775, 0.203], ["O", 0.8276, 0.3118, 0.4834], ["O", 0.7834, 0.7416, 0.6949], ["O", 0.3475, 0.1952, 0.5232], ["O", 0.2385, 0.948, 0.5807], ["O", 0.0885, 0.3798, 0.5499], ["O", 0.7151, 0.9602, 0.1902], ["Zr", 0.9099, 0.1255, 0.821], ["Mg", 0.8642, 0.913, 0.5778], ["Zr", 0.1686, 0.5087, 0.1551], ["O", 0.6537, 0.4059, 0.6715], ["Mg", 0.2209, 0.5027, 0.606], ["Zr", 0.4578, 0.3449, 0.6193], ["O", 0.6073, 0.2218, 0.9683], ["Mg", 0.1077, 0.9482, 0.0837], ["Zr", 0.9761, 0.4686, 0.9078], ["Zr", 0.6867, 0.8736, 0.8111], ["O", 0.7403, 0.0746, 0.4223], ["O", 0.621, 0.459, 0.0847], ["O", 0.9298, 0.6026, 0.0444], ["Zr", 0.9483, 0.6613, 0.6681], ["O", 0.0893, 0.0927, 0.775], ["O", 0.2824, 0.346, 0.7034], ["O", 0.2075, 0.6789, 0.0977], ["O", 0.468, 0.7758, 0.0564], ["Zr", 0.3187, 0.4429, 0.8735], ["Zr", 0.6918, 0.3353, 0.3394], ["O", 0.4207, 0.0969, 0.0403], ["Zr", 0.5994, 0.6497, 0.0212], ["O", 0.5784, 0.2646, 0.4765], ["O", 0.5484, 0.7431, 0.7743], ["O", 0.4822, 0.3617, 0.8254], ["Zr", 0.9257, 0.7698, 0.9775], ["Mg", 0.8779, 0.9185, 0.268], ["O", 0.2844, 0.3624, 0.1792], ["Mg", 0.1218, 0.2488, 0.6796], ["Zr", 0.6169, 0.9243, 0.3516], ["Zr", 0.6727, 0.3661, 0.8747], ["Zr", 0.9797, 0.4643, 0.4265], ["O", 0.3452, 0.0309, 0.8041], ["Zr", 0.4385, 0.5931, 0.4466], ["O", 0.8582, 0.9478, 0.8383], ["O", 0.8598, 0.5105, 0.7478], ["Zr", 0.4655, 0.4451, 0.1793], ["Zr", 0.9279, 0.1536, 0.4329], ["Mg", 0.3814, 0.6995, 0.7086], ["O", 0.7564, 0.2249, 0.7609], ["Zr", 0.4455, 0.182, 0.873], ["O", 0.9588, 0.0834, 0.2622], ["O", 0.6091, 0.659, 0.5084], ["O", 0.0291, 0.3837, 0.1011], ["O", 0.3446, 0.424, 0.4677], ["O", 0.4923, 0.7809, 0.3282], ["O", 0.1031, 0.1506, 0.5066], ["O", 0.9849, 0.9457, 0.4358], ["O", 0.7024, 0.6582, 0.181], ["O", 0.0862, 0.8675, 0.9211], ["O", 0.8456, 0.5808, 0.5056], ["O", 0.0159, 0.836, 0.6595], ["O", 0.1618, 0.4894, 0.9577], ["O", 0.4169, 0.5333, 0.0169], ["O", 0.5145, 0.0364, 0.2442], ["O", 0.5097, 0.0214, 0.4819], ["Zr", 0.4013, 0.9145, 0.9543], ["O", 0.2953, 0.8104, 0.828], ["O", 0.3113, 0.679, 0.5311], ["Zr", 0.4471, 0.1559, 0.3729], ["Zr", 0.6788, 0.1257, 0.5966], ["O", 0.3012, 0.2689, 0.9475], ["O", 0.0233, 0.651, 0.8428], ["O", 0.9899, 0.3113, 0.79], ["O", 0.2655, 0.1294, 0.301], ["O", 0.7565, 0.2268, 0.2079], ["O", 0.9684, 0.8522, 0.1344], ["O", 0.5828, 0.978, 0.933], ["O", 0.5143, 0.273, 0.2355], ["O", 0.5785, 0.4909, 0.338], ["O", 0.5173, 0.1685, 0.6955], ["O", 0.8246, 0.391, 0.9794], ["Mg", 0.1611, 0.6995, 0.4298], ["Zr", 0.159, 0.9929, 0.424], ["O", 0.8774, 0.0996, 0.6173], ["O", 0.2847, 0.9189, 0.0969], ["O", 0.47, 0.5366, 0.6383], ["O", 0.7704, 0.8197, 0.3923], ["Zr", 0.6536, 0.5942, 0.6889], ["O", 0.86, 0.1411, 0.9976], ["Zr", 0.2738, 0.1866, 0.1132], ["Mg", 0.2028, 0.2848, 0.4331], ["Zr", 0.152, 0.9285, 0.7573], ["Mg", 0.8026, 0.5061, 0.122], ["O", 0.2673, 0.5804, 0.7717], ["O", 0.1084, 0.1271, 0.0777], ["O", 0.0903, 0.5608, 0.3139], ["O", 0.3558, 0.5837, 0.261], ["Mg", 0.192, 0.6828, 0.9098], ["O", 0.2145, 0.8373, 0.33], ["O", 0.7379, 0.7659, 0.9591], ["Zr", 0.7256, 0.6394, 0.3692], ["Zr", 0.6305, 0.0952, 0.1078], ["O", 0.816, 0.4725, 0.2983]]}, "run_times": ["r²SCAN and HSE06 on the channel in our DFT code, 2 runs (3 to 12 atoms): 22 to 28 s each on 16 vCPUs (AMD EPYC, Intel Xeon).", "melt, quench and vibrations of the glass with PET-MAD, 6 runs (108 atoms): 1,157 to 1,258 s each on 4 vCPUs (Intel Xeon).", "r²SCAN relaxation of the glass in our DFT code, 6 runs (108 atoms): 94 to 515 s each on 16 vCPUs (AMD EPYC, Intel Xeon).", "levels of the glass in our DFT code, once with HSE06 and twice with dielectric-dependent PBE0, 6 runs (108 atoms): 250 to 481 s each on 16 vCPUs (AMD EPYC).", "melt and quench of the film with PET-MAD, 16 runs (128 atoms): 1,158 to 2,817 s each on 4 vCPUs (AMD EPYC, Intel Xeon).", "relaxation of the sheet on the film with PET-MAD and D3, 16 runs (164 atoms): 491 to 962 s each on 4 vCPUs (AMD EPYC).", "r²SCAN+rVV10 relaxation of the stack in our DFT code, 16 runs (164 atoms): 63 to 122 s each on 16 vCPUs (AMD EPYC)."]}